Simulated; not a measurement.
{"formula": "ZrS2Cl2", "space_group": "C2/m", "property": "electric field gradients and quadrupole couplings", "method": {"name": "r²SCAN+rVV10", "program": "dft", "known_error": "In our tests on 74 crystals, 83 quadrupole couplings of various elements lay typically 10% from the measured ones, and within 25% four times in five, though small ones can be far off."}, "notes": ["The gradients are for atoms at rest. Vzz is the tensor's principal value of largest size. A coupling is the size of eQVzz/h, for the isotope's tabulated quadrupole moment Q (Stone, IAEA, INDC(NDS)-0833, 2021). A site's number counts its element's sites in the structure's order.", "The remaining notes are on the crystal's structure and ground state.", "The gap in r²SCAN+rVV10 is typically 20 to 30% too narrow, by our tests."], "caution": "Some of these results are doubtful; see the notes after them.", "structure": {"cell": {"a": 6.387, "b": 11.893, "c": 6.611, "beta": 111.53}, "sites": [["Zr", "4g", 0, 0.1439, 0], ["S", "4i", 0.1453, 0, 0.3236], ["S", "4i", 0.3296, 0, 0.125], ["Cl", "8j", 0.2734, 0.2883, 0.242]], "relaxed_in": "r²SCAN+rVV10", "starting_structure": "a calculated one from the Alexandria database"}, "values": {"sites": {"Zr": {"Vzz_1e21_V_per_m2": 1.87, "asymmetry": 0.92, "isotope": "91Zr", "quadrupole_coupling_size_MHz": 7.96, "highest_NQR_line_MHz": 2.13}, "S1": {"Vzz_1e21_V_per_m2": 21.6, "asymmetry": 0.04, "isotope": "33S", "quadrupole_coupling_size_MHz": 36.3, "highest_NQR_line_MHz": 18.1}, "S2": {"Vzz_1e21_V_per_m2": 22.0, "asymmetry": 0.01, "isotope": "33S", "quadrupole_coupling_size_MHz": 37.0, "highest_NQR_line_MHz": 18.5}, "Cl": {"Vzz_1e21_V_per_m2": 7.13, "asymmetry": 0.98, "isotope": "35Cl", "quadrupole_coupling_size_MHz": 14.1, "highest_NQR_line_MHz": 8.09}}}, "ground_state": {"method": "r²SCAN+rVV10", "program": "dft", "energy_above_hull_meV_per_atom": 0, "magnetic_order": "none"}, "notes_on_the_results": {"notes": ["By Löwdin's projections, Cl's p orbital along the axis of Vzz holds 1.72 electrons, and the two across it 1.84 each on average. These counts move charge from anions to cations, so they compare only between sites with like neighbours, and to about 0.03 electron. In our tests an imbalance of under 0.2 electron followed the gradient poorly.", "Where the asymmetry is near 1, Vzz's sign and axis say little."]}, "run_times": {"this_property": ["r²SCAN+rVV10 single point with electric field gradients (10 atoms, 192 k-points): 5 s on 16 vCPUs (AMD EPYC).", "r²SCAN+rVV10 single point (10 atoms, 192 k-points): 8 s on 16 vCPUs (AMD EPYC).", "Together these used 3.5 vCPU-minutes."]}}